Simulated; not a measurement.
{"material": "amorphous B₇₀Ca₃₀ oxide", "nominal_atomic_percent": {"B": 29.79, "Ca": 12.77, "O": 57.45}, "how_its_cells_were_made": "The learned potential PET-MAD-S 1.6 cooled 6 melts of about 101 atoms (starting temperature 2500 to 2900 K) at 69 to 80 K/ps, with its pressure corrected to DFT's, to 45% of their starting temperature, and then to 300 K in a few ps. VASP, in r²SCAN+rVV10 without spin, then relaxed each glass's atoms and volume at 0 K. Springs kept the hot anions from pairing. So fast a quench leaves more disorder than a real glass has, and the composition may really crystallise or unmix.", "caution": "Some of these results are doubtful; see the notes after them.", "cells": 6, "density": {"method": "The volume that VASP's r²SCAN+rVV10 gave after the learned potential's quench.", "known_error": "It was 4% from the measured density (root mean square) in 45 oxide glasses and dense films.", "g_per_cm3": 2.53}, "thermal_conductivity": {"method": "Calculated by the harmonic theory of Allen and Feldman, in r²SCAN+rVV10 without spin, by our plane-wave PAW DFT code. That relaxed each cell's atoms again at its volume, to 0.003 eV/Å, and found its force constants by perturbation theory, at 500 eV and Γ. They were interpolated to 4×4×4 wavevectors, with the long-ranged forces of the Born charges. A mode's diffusivity sums its couplings to the others by the heat flux, and we gave that sum's delta function a Gaussian's standard deviation of 1.6 to 1.7 meV, which is four spacings of the lower half of the modes. The modes have Bose–Einstein statistics, and the structure is frozen at every temperature. Anharmonicity, the long free paths of sound waves, any electrons' heat and a film's interfaces are left out.", "known_error": "It usually reads low, and it failed its check on films. For about 55 bulk oxide glasses at room temperature, it gave a median 0.8 of the measured value, and 0.65 to 1.1 for eight in ten. About a quarter of those were measured as diffusivities, which we multiplied by our own heat capacities. For 19 oxide and nitride films the median was 0.8 too, but that range was 0.5 to 1.6, and it predicted the changes between one laboratory's films no better than assuming none. In–Zn and In–Ga–Zn oxides read 0.45 to 0.75, and no oxide of Hf or Zr could be checked. Other temperatures are nearly unchecked, and the cold values can be much lower still, as Si₃N₄'s was at 100 K.", "numerical_tests": "In tests on three to fourteen oxide cells each, other k-points, a higher cutoff or HSE06 moved the value at 300 K by under 2%. Twice the atoms moved Al₂O₃'s by 2%, and SiO₂'s by −1 ± 8%. VASP's force constants, with our own sum, agreed within 3% in two cells.", "cautions": ["Some of these results are doubtful; see the notes after them."], "at_300_k_w_per_m_k": 0.717, "its_standard_error_over_the_cells": 0.01, "by_cell_at_300_k_w_per_m_k": {"1": 0.747, "2": 0.725, "3": 0.751, "4": 0.69, "5": 0.676, "6": 0.711}, "thermal_diffusivity_at_300_k_mm2_per_s": 0.344, "by_temperature_w_per_m_k": {"100 K": 0.404, "150 K": 0.53, "200 K": 0.611, "250 K": 0.671, "300 K": 0.717, "400 K": 0.786, "500 K": 0.834, "600 K": 0.869}, "notes_on_the_results": {"cautions": ["In cell 3, some interpolated modes away from Γ are imaginary, and are left out."]}}, "minimum_thermal_conductivity": {"method": "Cahill and Pohl's formula, for comparison, with the speeds of sound from Voigt's averages of VASP's r²SCAN+rVV10 elastic constants. For those a learned potential proposed how the ions follow a strain.", "known_error": "For about 75 oxides and nitrides, the value at 300 K was a median 1.0 times the measured one, and 0.7 to 1.6 for eight in ten. Such cells' Young's moduli average about a fifth under the measured ones, so the speeds are probably a tenth low.", "longitudinal_and_transverse_speeds_km_per_s": [5.76, 3.06], "at_300_k_w_per_m_k": 1.1, "at_high_temperature_w_per_m_k": 1.3}, "thermodynamics": {"method": "Our harmonic sums over the same r²SCAN+rVV10 modes of our DFT code, at constant volume.", "known_error": "They weren't checked against measurements. They leave out anharmonicity, expansion, the glass transition and the configurational entropy.", "heat_capacity_j_per_g_k": {"100 K": 0.328, "150 K": 0.488, "200 K": 0.618, "250 K": 0.729, "300 K": 0.823, "400 K": 0.971, "500 K": 1.08, "600 K": 1.15}, "vibrational_entropy_at_300_k_j_per_k_and_mole_of_atoms": 14.6, "zero_point_energy_mev_per_atom": 112.0}, "vibrations": {"method": "Our sums over the same harmonic r²SCAN+rVV10 modes and Allen–Feldman diffusivities of our DFT code, with the cells pooled. A participation ratio is 1 where all atoms share a mode's energy equally.", "known_error": "They weren't checked against measurements. In four cells of various glasses, VASP's wavenumbers agreed within about 5 cm⁻¹ (root mean square). So small a cell describes the lowest band poorly, and overstates a localised mode's participation ratio.", "columns": ["per cent of the modes", "their mean diffusivity in mm²/s", "per cent of the conductivity at 300 K", "their mean participation ratio at Γ", "per cent of the infrared intensity at Γ, by the Born charges of every cell"], "by_wavenumber_per_cm": {"0 to 100": [6.2, 0.7, 21.7, 0.34, 0.4], "100 to 200": [14.7, 0.473, 33.6, 0.36, 2.0], "200 to 300": [13.0, 0.358, 21.0, 0.32, 4.5], "300 to 400": [9.2, 0.262, 9.7, 0.3, 3.9], "400 to 500": [6.2, 0.151, 3.3, 0.29, 1.2], "500 to 600": [6.9, 0.159, 3.2, 0.32, 2.4], "600 to 700": [8.1, 0.146, 2.8, 0.26, 4.0], "700 to 800": [7.3, 0.118, 1.7, 0.2, 4.2], "800 to 900": [4.0, 0.157, 0.9, 0.22, 4.8], "900 to 1000": [3.5, 0.172, 0.7, 0.19, 5.1], "1000 to 1100": [3.4, 0.144, 0.4, 0.17, 10.0], "1100 to 1200": [3.6, 0.179, 0.4, 0.13, 14.4], "1200 to 1300": [3.4, 0.144, 0.2, 0.11, 9.7], "1300 to 1400": [3.8, 0.142, 0.2, 0.1, 12.5], "1400 to 1500": [4.8, 0.241, 0.3, 0.13, 15.9], "1500 to 1600": [1.8, 0.264, 0.1, 0.1, 4.1], "1900 to 2000": [0.1, 0.011, 0.0, 0.02, 0.2], "2000 to 2100": [0.1, 0.018, 0.0, 0.02, 0.5]}}, "dielectric_response": {"method": "Perturbation theory in r²SCAN+rVV10 by our DFT code, on a shifted 2×2×2 mesh, with the ions' part from the harmonic modes at Γ. One soft mode can dominate that part in a cell, so these are medians over every cell.", "known_error": "These weren't themselves checked against measurements. In 356 oxide cells both constants were a median 2% above those of a method in VASP, whose static constant erred by about 25% against measured oxides. That one was 1.6 to 1.8 times too high for five of nine films with much La or Zr, and only 0.4 to 0.6 of the four highest measured constants, those of Nb₂O₅, SrTa₂O₆, LaLuO₃ and a bismuth borate.", "electronic_dielectric_constant": 2.6, "static_dielectric_constant": 7.23, "mean_born_charges_e": {"B": 2.18, "Ca": 2.39, "O": -1.66}}, "notes_on_the_results": {"caution": ["In these cells, as last relaxed in r²SCAN+rVV10 by our DFT code, boron has only two neighbours within 2 Å at 3 of 180 sites. The learned potential's fast quench often leaves such atoms, which a real glass needn't have. In r²SCAN+rVV10, cells with them typically have a harmonic mode at 1,800 to 2,100 cm⁻¹, which cells without them lack."]}, "run_times": ["r²SCAN+rVV10 relaxation, perturbation theory with a field and Allen–Feldman sums in our DFT code, 6 runs (99 to 101 atoms): 264 to 387 s each on 16 vCPUs (AMD EPYC)."]}